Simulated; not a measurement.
{"formula": "HfSiO4", "space_group": "I4_1/amd", "property": "point defect", "of": {"defect": "interstitial Cl"}, "method": {"name": "DD-RSH-CAM supercell at one k-point, with the atoms relaxed from where r²SCAN left them after a search in PBEsol, and corrected for its size, with r²SCAN's changes of energy in a larger supercell of 252 atoms", "program": "VASP 6.6.1, with our DFT code for the band gap and the permittivities, and pydefect 0.10.1 for the correction", "known_error": "This sort of defect wasn't checked systematically, but donors' levels deeper than 0.1 eV were 0.4 eV from measured ones on average, and anion vacancies' 0.2 eV; those tests had no larger supercell and no relaxation in the hybrid. This method failed a later check on impurities of many sorts, though it would have passed without the cases in Ge. It missed 6 of 24 measured levels, and we allowed at most a fifth. With each missed one put at a band edge, it was off by 19% of the gap on average, and a guess of mid-gap by 28%. That leaves out 82 more, which it hadn't settled or hadn't been run for. Of the 17 in hosts other than Ge it missed 3, and was off by 14%, against that guess's 25%."}, "notes": ["Each charge's spin was chosen at a k-point that splits degenerate levels, and in PBEsol unless another came close there, so a higher one may be the true one. Only its likeliest places were calculated, so a lower one may have been missed. Only the nearest neighbours are listed, so longer bonds may be left out.", "The remaining notes are on the crystal's structure and ground state.", "The gap in r²SCAN is typically 20 to 30% too narrow, by our tests."], "caution": "Some of these results are doubtful; see the notes after them.", "values": {"host_band_gap_eV": 8.92, "stable_charges": null, "transition_levels": [{"charges": "+5/+4", "above_valence_band_eV": 1.11, "below_conduction_band_eV": 7.81}, {"charges": "+4/+1", "above_valence_band_eV": null, "below_conduction_band_eV": null}, {"charges": "+1/0", "above_valence_band_eV": 3.75, "below_conduction_band_eV": 5.16}, {"charges": "0/-1", "above_valence_band_eV": 3.77, "below_conduction_band_eV": 5.15}], "capture_of_a_carrier": {"charge_before": 0, "captures": "electron", "zero_phonon_line_eV": 5.15, "relaxation_energy_eV": 1.87, "mean_phonon_energy_meV": 63, "huang_rhys_factor": 29.6, "classical_barrier_to_nonradiative_capture_eV": 1.43, "emission_peak_if_radiative_eV": 3.28, "emission_width_at_300_K_eV": 0.88}}, "structure": {"origin_choice": 2, "cell": {"a": 6.582, "c": 5.971}, "sites": [["Hf", "4a", 0, 0.75, 0.125], ["Si", "4b", 0, 0.25, 0.375], ["O", "16h", 0, 0.0654, 0.1949]], "relaxed_in": "r²SCAN", "starting_structure": "a measured one from the Crystallography Open Database"}, "ground_state": {"method": "r²SCAN", "program": "our DFT code", "energy_above_hull_meV_per_atom": 0, "magnetic_order": "none"}, "notes_on_the_results": {"notes": ["Charges from +5 to −1 were calculated, in a supercell of 96 atoms whose images lie 11.1 Å apart. There, at one mean-value k-point, away from Γ, VASP relaxed 34 defect structures with PBEsol, and then, with r²SCAN, the best at each charge that the defect held. A relaxation stops, often at its first step in the second functional, once it is predicted to gain under 4 meV more in the first or 8 meV in the second, and that gain is counted. One that runs out of steps may have up to 50 meV left. The size correction (after Kumagai and Oba) uses a static permittivity of 11.6.", "VASP then relaxed the perfect cell and seven of the defect's structures in DD-RSH-CAM, on the same lattice. The perfect cell's atoms moved by up to 0.01 Å, which gained 0.12 eV, and the defect's structures were given the same moves beforehand. The valence-band top is the perfect cell's highest level, moved by r²SCAN's step from its k-point to the true top. The gap of 8.92 eV is DD-RSH-CAM's by our DFT code on r²SCAN's structure, less the 0.03 eV by which relaxing narrowed it at the cell's k-point. These values leave out spin–orbit coupling, which hardly changes the ground state's gap. DD-RSH-CAM's share of exact exchange falls from 100% at short range to 27% at long range, which is the inverse of the crystal's electronic permittivity, and is half way between at 0.3 Å. Where a band edge is made of d levels whose shell isn't full, DD-RSH-CAM's gap can be far too wide: by 1 to 3 eV in the monoxides from MnO to NiO (Liu et al., 2020, J. Phys.: Condens. Matter 32, 015502). In our tests it is 0.7 eV too wide in TiO₂, whose shell is empty, and in LiCoO₂, whose cobalt has no moment, it is 6.5 eV where HSE06 gives 4.2.", "The study in r²SCAN has these doubts. The closed shell at a charge of +3 came out unstable beside a stable open one, from whose structure it wasn't started. So a lower form or spin of it may have been missed, and its energy and levels aren't settled. The hybrid started only from its structures, so a level beside a charge of +3 isn't settled here either.", "With r²SCAN, VASP also relaxed the states that are stable or nearly so in a larger supercell, of 252 atoms whose images lie 14.5 Å apart, and corrected them likewise. That changed their energies by +0.12 eV at +5, +0.08 eV at +4, +0.07 eV at +3, −0.01 eV at +2, −0.06 eV at +1, −0.08 eV at 0 and −0.07 eV at −1. DD-RSH-CAM wasn't run in that cell, and its energies at those charges are given the same changes.", "As the Fermi level rises through the gap, the defect's charge seems to go from +5 to +4, then +1, then 0, then −1. (+5/+4) lies 1.11 eV above the valence-band top and 7.81 eV below the conduction-band bottom. (+4/+1) isn't settled, and came out 2.40 eV above the valence-band top and 6.52 eV below the conduction-band bottom. It takes more than one electron at once (negative U), and there the charge +3 lies 1.06 eV higher and +2 lies 0.86 eV higher. (+1/0) lies 3.75 eV above the valence-band top and 5.16 eV below the conduction-band bottom. (0/−1) lies 3.77 eV above the valence-band top and 5.15 eV below the conduction-band bottom.", "Counting from the valence-band top, the study from r²SCAN's energies, in HSE06's gap of 7.2 eV, has (+4/+1) at 1.17 eV; (+1/−1) at 2.62 eV. That puts (+4/+1) 6.07 eV and (+1/−1) 4.62 eV below HSE06's conduction-band bottom. Not all of that study's levels are settled.", "At a charge of −1, it has 3 Si at 2.25 to 2.95 Å, 5 O at 2.32 to 2.56 Å and 3 Hf at 2.46 to 3.17 Å. At a charge of 0, with one unpaired electron and 62% of the atoms' spin on one O, it has 5 O at 2.10 to 2.55 Å, 1 Si at 2.17 Å and 1 Hf at 2.46 Å, and one O atom has moved 0.9 Å away from it. At a charge of +1, it has 2 O at 1.77 to 1.92 Å. At a charge of +4, with one unpaired electron and 79% of the atoms' spin on one Cl and two O, it has 2 O at 1.45 Å, and one Si atom has moved 1.9 Å away from it. At a charge of +5, it has 3 O at 1.42 to 1.58 Å, and one Si atom has moved 1.8 Å away from it.", "The defect's own relaxation in DD-RSH-CAM gained 0.85 eV at +5, 0.26 eV at +4, 0.19 eV at +3, 0.27 eV at +2, 0.10 eV at +1, 0.09 eV at 0 and 0.04 eV at −1.", "At a charge of 0 the defect can capture an electron from the conduction-band bottom, which frees 5.15 eV. The atoms then move, by 4.5 amu^½ Å in mass-weighted distance, and give 1.87 eV to phonons, so the emission peaks at 3.28 eV. Of that relaxation, 0.37 eV is the correction for the cell's size, mostly for the ions' polarisation beyond it. The motion and its forces are only those within the cell. By the forces that set off that motion, the phonons' mean energy is 63 meV, and so the Huang–Rhys factor is 30. That makes the band 0.81 eV wide at half its height in the cold, and 0.88 eV at 300 K. The two states' parabolas cross 1.4 eV up, which is the classical barrier to capture without light. Any error in DD-RSH-CAM's gap passes into these energies. Stiff modes rule the phonons' mean energy, so the Huang–Rhys factor is a lower bound. This hybrid's light wasn't checked against measurement.", "At a charge of +5 the correction for the cell's size is 4.5 eV. It takes the charge as a point, and hasn't been tested here at so high a charge, so what rests on that state is less sure than usual. The search stops at a charge of +5, though the defect has more electrons to lose. So a level may be missing where the Fermi level is low.", "The charge 0 is stable by only 0.01 eV, which is within this method's error, so it may not be stable at all. In the study in r²SCAN, the last hole at a charge of +5 is bound hardly more deeply, if at all, than one that traps itself in the perfect crystal, which gains 0.36 eV with its self-interaction avoided. So it may belong or pass to the host, and that charge may not be stable.", "This defect has no settled list of stable charges in r²SCAN, HSE06 or DD-RSH-CAM, so the functionals aren't compared on those, or on whether it has donor or acceptor levels. The one level that can be compared is (+1/−1): r²SCAN and HSE06 put it 36% and 37% of the way up their gaps, and differ by 1% of the gap. Levels that aren't settled in r²SCAN, HSE06 or DD-RSH-CAM are left out of this comparison, and the functionals may differ more on those. These results aren't independent: each hybrid starts from r²SCAN's structures and spins and tries no other charge, and r²SCAN takes HSE06's band edges.", "Across a series of dopants between the atoms in this crystal, r²SCAN, HSE06 and DD-RSH-CAM agree on the trend of the levels that all three give as values. Among 6 dopants, 15 pairs of those levels have the same charges and lie at least 5% of the gap apart in some functional, and all three put 15 of these pairs in the same order. That leaves out any level that one of them doesn't settle, on which they may agree less. On whether a dopant can turn positive, negative, both or neither anywhere in the gap, they agree for 5 of the 5 whose stable charges all three give."]}, "run_times": {"this_property": ["Our DFT code, r²SCAN DFPT permittivity and Born charges with their ground state (12 atoms, 4×4×4 k-mesh, further k-points of its own for the field's response): 7 s on 4 vCPUs (AMD EPYC 9R45).", "Our DFT code, RPA@r²SCAN dielectric matrix at one q-point with its ground state (12 atoms, 4 k-points, 1,161 empty bands, 150 eV screening cutoff): 13 s on 16 vCPUs (AMD EPYC).", "Our DFT code, DD-RSH-CAM single point (12 atoms, 45 k-points): 21 s on 16 vCPUs (AMD EPYC).", "Our DFT code, DD-RSH-CAM's screened stand-in single point with band energies (12 atoms, 45 k-points, bands at 6 k-points): 49 s on 16 vCPUs (AMD EPYC).", "Our DFT code, r²SCAN single point (12 atoms, 4×4×4 k-mesh): 4 s on 4 vCPUs (AMD EPYC 9R45).", "Our DFT code, HSE06 single point with band energies (12 atoms, 45 k-points, bands at 6 k-points): 41 s on 16 vCPUs (AMD EPYC).", "Our DFT code, r²SCAN single point with band energies (12 atoms, 192 k-points, bands at 4 k-points): 10 s on 4 vCPUs (AMD EPYC).", "Our DFT code, r²SCAN DFPT Γ-point phonons, permittivity and Born charges with their ground state (12 atoms, 4×4×4 k-mesh, further k-points of its own for the field's response): 31 s on 4 vCPUs (AMD EPYC 9R45).", "pydefect, finite-size charge corrections, 55 runs: 2 to 4 s each on 4 vCPUs, summing to 2.1 min.", "Its runs, timed or not, include those on the perfect crystal, and the semilocal search for the defect's structures."]}}